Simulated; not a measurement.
{"formula": "Ag3SiS4", "space_group": "Pmn2_1", "property": "optical response and colour of a metal", "method": {"name": "r²SCAN", "program": "dft", "known_error": "In our tests on 21 metals, its reflectance near 633 nm missed the measured one by 4 percentage points in the median, but by 19 to 28 in copper, TiN and AuAl₂, and in an earlier test by 38 in VN."}, "notes": ["The spectrum is that of independent particles, without local fields or spin–orbit coupling. The free electrons' damping isn't calculated, but taken as 0.1 eV. The transitions between bands are smeared by 0.1 eV, and their lifetimes, which would smooth peaks and dips, are left out.", "A reflectance is a flat surface's at normal incidence, and the colour is that of its mirror reflection in daylight. They and ε are means over polarisations. The film is free-standing and has that mean ε, and the sunlight is AM1.5G. The sphere is far smaller than the wavelength, and a value for a range is a mean over photon energy. The dip is the lowest clear local minimum from 390 to 750 nm, and its place is only rough.", "r²SCAN puts the filled d bands of Ag too high, so any transitions from them begin too low, in a true metal by some tenths of an eV.", "The lowest plasmon is taken as the first energy at which ε₁ rises through zero with an ε₂ under 2, or under 5 if that zero is sharp. The strongest peak of energy loss can lie far higher. Over 8 eV ε₁ often grazes zero, so the plasmon can be many eV wide, and another zero could have counted. Its energy hasn't been tested against measurement."], "values": {"unscreened_plasma_energy_of_free_electrons_eV": 1.7, "least_unscreened_plasma_energy_over_polarisations_eV": 1.17, "polarisation_of_plasmon_and_onset": "along c", "lowest_plasmon_eV": 15.83, "interband_onset_eV": null, "reflectance_percent": {"450 nm": 17, "550 nm": 12, "633 nm": 11, "650 nm": 10}, "permittivity_at_633_nm": {"ε1": 3.5, "ε2": 1.0}, "dip_in_reflectance": {"wavelength_nm": 730, "reflectance_percent": 7}, "interband_ε2": {"0.5 eV": 20, "0.75 eV": 6.5, "1 eV": 4.0, "1.25 eV": 3.1, "1.5 eV": 1.9, "2 eV": 0.94, "3 eV": 0.72, "5 eV": 6.3}, "colour_CIELAB": {"L*": 41, "a*": 0, "b*": -10, "C*": 11}, "sunlight_absorbed_by_an_opaque_piece_percent": 78, "daylight_through_a_10_nm_film_percent": 90, "width_of_hyperbolic_range_eV": 0.0, "absorption_of_a_small_sphere_in_water_um2_per_um3": {"400 to 700 nm": 2.6, "700 to 1350 nm": 14}, "mean_interband_ε2_from_800_to_2500_nm": 5.7}, "structure": {"cell": {"a": 7.649, "b": 6.711, "c": 6.722}, "sites": [["Ag", "2a", 0, 0.1237, 0], ["Ag", "4b", 0.2547, 0.3211, 0.4964], ["Si", "2a", 0, 0.8209, 0.5249], ["S", "2a", 0, 0.1216, 0.629], ["S", "2a", 0, 0.8122, 0.2098], ["S", "4b", 0.2321, 0.6776, 0.6266]], "relaxed_in": "r²SCAN", "starting_structure": "a calculated one from the Alexandria database"}, "ground_state": {"method": "r²SCAN", "program": "dft", "energy_above_hull_meV_per_atom": 32, "magnetic_order": "none"}, "notes_on_the_results": {"notes": ["The free electrons' plasma energy is 1.70 eV (1.2 along a, 1.2 along b and 2.4 along c). The plasmon is given for light polarised along c, where the crystal conducts best. That polarisation's ε₁ first rises through zero at 1.02 eV, but with an ε₂ of 2.7 that is too damped to count as a plasmon. With such a loss a zero counts only if its width is under a fifth of its energy, and this one's width is 0.36 eV. The lowest zero that is sharp, or has little loss, is the plasmon at 15.83 eV.", "Up to 8 eV, the mean ε₂ of the transitions between bands has a local peak of 7.5 at 4.7 eV. For light polarised along c, the ε₂ of the transitions between bands is already over 1 at 0.3 eV, the lowest energy that is looked at, so no onset is given. But it falls under 1 higher up. Counting only energies below 5 eV, it stays there longest from 1.63 eV, and that stretch ends at 2.92 eV. A clear window, in which it stays under 1 just above the plasmon, is looked for only where the plasmon lies under 5 eV.", "At 633 nm, depending on the polarisation, it reflects 10% along a, 9% along b and 13% along c, a contrast of 4 points.", "Between 0.5 and 5 eV, a small sphere of it in water absorbs with its most prominent peak at 1.11 eV, where its cross-section for each volume is 22 μm² per μm³ and ε is −2.8 + 2.9i for the polarisation that absorbs most. By 5 eV that cross-section has risen further, to 30. The sphere's plasmon needs ε₁ near −3.5 and a small ε₂.", "From 1.02 eV to 1.43 eV, ε₁ is negative for one polarisation and positive for another. But to count as hyperbolic it has to be larger in size than ε₂ in both, and no such range is 0.05 eV wide. Within that stretch it comes nearest at 1.15 eV, where ε is −1.9 + 2.5i along a, −0.15 + 4.3i along b and 1.9 + 2.7i along c."]}, "run_times": {"this_property": ["r²SCAN single point with independent-particle optics (16 atoms, 200 k-points, 100-point k-mesh for the optics, 184 bands, k·p interpolation between the k-points): 56 s on 16 vCPUs (AMD EPYC)."]}}